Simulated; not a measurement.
{"formula": "Sr3TiGe2O9", "space_group": "P-3m1", "property": "band gap", "method": {"name": "HSE06, without phonons or spin–orbit coupling, but for the values that name the coupling", "program": "dft"}, "notes": ["HSE06's band edges were sought on its k-mesh, at points where the ground state's bands lie at or near their edges, and where its own levels pointed to a narrower gap. So a place that symmetry doesn't fix is usually taken from those bands, and is only rough.", "Coordinates of k are in the reciprocal axes of the conventional cell."], "values": {"band_gap_eV": 4.2, "gap_type": "indirect", "valence_top_at": "A", "conduction_bottom_at": "Γ", "least_direct_gap_eV": 4.5, "least_direct_gap_at": "near k = (0, 0, 0.14)", "band_gap_with_spin_orbit_eV": 4.2}, "structure": {"cell": {"a": 5.425, "c": 6.646}, "sites": [["Sr", "1a", 0, 0, 0], ["Sr", "2d", "1/3", "2/3", 0.3303], ["Ti", "1b", 0, 0, 0.5], ["Ge", "2d", "1/3", "2/3", 0.8346], ["O", "3e", 0.5, 0, 0], ["O", "6i", 0.1695, 0.8305, 0.6703]], "relaxed_in": "r²SCAN", "starting_structure": "a calculated one from the Alexandria database"}, "ground_state": {"method": "r²SCAN", "program": "dft", "energy_above_hull_meV_per_atom": 31, "band_gap_eV": 3.03, "magnetic_order": "none"}, "notes_on_the_results": {"notes": ["Spin–orbit coupling doesn't change the gap in r²SCAN on this structure, and so is taken not to change HSE06's."], "on_the_method": {"known_error": "In our tests on 35 oxides of early transition metals to which it gave over 4 eV, HSE06's gap was always wider than the measured one, mostly an edge of absorption, by 1.0 eV on average."}}, "run_times": {"this_property": ["HSE06 single point with band energies (15 atoms, 36 k-points, bands at 4 k-points): 15 s on 16 vCPUs (AMD EPYC).", "r²SCAN+SOC single point with band energies (15 atoms, 72 k-points, with a search for the band edges over many further k-points): 9 s on 16 vCPUs (AMD EPYC).", "Together these used 6.4 vCPU-minutes.", "Of these, the runs added for a study of the band edges with spin–orbit coupling (methods run: r²SCAN+SOC) used 2.4 vCPU-minutes.", "A calculation may also rest on runs that weren't added for it."]}}